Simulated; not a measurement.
{"formula": "CsCaPdF6", "space_group": "Imma", "property": "Bader charges", "method": {"name": "r²SCAN, with Bader's analysis of the density", "program": "our DFT code", "known_error": "In our tests on over 100 crystals, our DFT code's and VASP's mean charges of an element differed by 0.01 e in the median, and by about 0.3 e at most, in perchlorates, where our DFT code's match a calculation with all the electrons."}, "notes": ["Sites are numbered by element in the order of the structure's list, and are given only where an element's atoms differ by 0.05 e or more.", "A Bader charge is not an oxidation state: in a salt it's usually smaller, and in an alloy it also counts how the atoms share the space.", "Our own script averages the atoms' charges, and gives any maximum of the density on a bond between two like atoms of a non-metal or metalloid to those atoms.", "The remaining notes are on the crystal's structure and ground state.", "r²SCAN can choose the wrong magnetic order, or give one to a crystal that really has none."], "caution": "The crystal's structure or ground state is in some doubt; see the notes after the results.", "values": {"mean_charges_e": {"Cs": 0.94, "Ca": 1.71, "Pd": 1.59, "F": -0.71}, "charges_of_unlike_sites_e": {"F1": -0.84, "F2": -0.7, "F3": -0.67}, "mean_basin_volumes_Å3": {"Cs": 36.3, "Ca": 12.1, "Pd": 12.8, "F": 15.5}}, "structure": {"cell": {"a": 7.6, "b": 8.004, "c": 10.204}, "sites": [["Cs", "4e", 0, 0.25, 0.6491], ["Ca", "4c", 0.25, 0.25, 0.25], ["Pd", "4a", 0, 0, 0], ["F", "4e", 0, 0.25, 0.3584], ["F", "4e", 0, 0.25, 1.0728], ["F", "16j", 0.1827, -0.0125, 0.1349]], "relaxed_in": "r²SCAN", "starting_structure": "a calculated one from the Alexandria database"}, "ground_state": {"method": "r²SCAN", "program": "our DFT code", "energy_above_hull_meV_per_atom": 53, "magnetic_order": "antiferromagnetic"}, "notes_on_the_results": {"notes": ["The remaining notes are on the crystal's structure and ground state.", "The crystal's relaxation moved far from the starting structure.", "Without a U, the gap in r²SCAN of a compound with moments on an open d shell can be several times too narrow."]}, "run_times": {"this_property": ["Our DFT code, r²SCAN single point with Bader charges (18 atoms, 5×5×5 k-mesh, spin-polarised): 69 s on 16 vCPUs (Intel Xeon)."]}}